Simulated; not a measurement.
{"formula": "TaNiIrAl", "space_group": "I-4m2", "property": "magnetocrystalline anisotropy and orbital moments", "method": {"name": "r²SCAN with spin–orbit coupling, in the projected form, by second variation, summed by tetrahedra", "program": "dft", "known_error": "On 20 ferromagnetic metals in our tests, given their measured structures and orders, it had the measured easy direction for 16 and the anisotropy constant within a factor of two for 10, but another order can reverse its sign. r²SCAN has no unique form for spins that can tilt. On 60 random magnets with small cells, in the DFT code but with smearing, older PAW data and coarser k-meshes, the spin–orbit part in its multicollinear form, which we trust less, differed from the projected form's by a median of 21%, and had the other sign for 6. In the projected form, second variation came within 10% of self-consistent runs for 56 of the 58 of those that had both."}, "notes": ["The anisotropy field is 2K/M, the magnetic hardness is √(K/μ₀M²), and the bound on the energy product is for a coercivity as large as that field.", "With so heavy an element, second variation can be a third off a self-consistent result.", "The anisotropy is for 0 K, and includes the dipolar energy. We haven't tested the orbital moments against measurements.", "The remaining notes are on the crystal's structure and ground state.", "r²SCAN can give a metal moments that are too large, or that the real one lacks, and can choose the wrong order."], "values": {"anisotropy_constant_MJ_per_m3": 1.26, "anisotropy_energy_meV_per_magnetic_atom": 0.45, "easy_axis": "c", "direction_is_clear_of_the_k_point_error": true, "anisotropy_field_T": 15, "magnetic_hardness_parameter": 6.03, "bound_on_the_energy_product_kJ_per_m3": 9, "spin_magnetisation_T": 0.21, "orbital_moments_μB": {"spins along c": {"Ta": 0.0, "Ni": 0.051, "Ir": 0.033}, "spins along a": {"Ta": -0.015, "Ni": 0.034, "Ir": 0.007}}}, "structure": {"cell": {"a": 4.079, "c": 6.854}, "sites": [["Ta", "2a", 0, 0, 0], ["Ni", "2c", 0, 0.5, 0.25], ["Ir", "2d", 0, 0.5, 0.75], ["Al", "2b", 0, 0, 0.5]], "relaxed_in": "r²SCAN", "starting_structure": "a calculated one from the Alexandria database"}, "ground_state": {"method": "r²SCAN", "program": "dft", "energy_above_hull_meV_per_atom": 55, "magnetic_order": "ferromagnetic"}, "notes_on_the_results": {"notes": ["Spin–orbit coupling is added to the collinear state by second variation. In r²SCAN the spin moments within atomic spheres are Ta 0.14, Ni 0.67, Ir 0.14 μB.", "The easy axis is c. Spins at right angles to it, along a, cost 0.45 meV per magnetic atom more, so K = 1.26 MJ/m³, to within about 0.03 from the k-points and how they are summed.", "In meV per magnetic atom, the energy along a less that along c is made of +0.43 from spin–orbit coupling in second variation with smearing, +0.02 from removing the smearing and +0.00 from the dipolar fields between the atoms (without a sample's shape). Half the change in each element's spin–orbit energy is Ta +0.43, Ni −0.18, Ir +0.22, Al +0.00. That splits what two elements cause together equally between them, and would add up to the first part if second order were exact.", "Orbital moments are means over a site's atoms, projected on orthogonalised (Löwdin) atomic orbitals, in second variation, and positive where parallel to the atom's spin.", "The dipolar part is summed over the spin density of the run without spin–orbit coupling. It leaves out each atom's field on itself, taking an atom to be all the points that lie nearest to it.", "In its projected form, r²SCAN sees the spin density only along the direction that is being tested, so a tilt of the spins away from that direction has no exchange field.", "The finest k-mesh has 19,683 points. The directions' energies are summed on it by tetrahedra, which have no smearing but converge more slowly with the k-mesh. The density, the spin and orbital moments and the elements' shares have a Gaussian smearing of 0.1 eV. The PAW data and the cutoff, of 627 eV, are the defaults of the DFT code."]}, "run_times": {"this_property": ["r²SCAN single point (4 atoms, 9×9×9 k-mesh, spin-polarised): 35 s on 4 vCPUs (Intel Xeon).", "NumPy and SciPy, dipolar sum over the spin density: 3 s on 4 vCPUs (Intel Xeon).", "r²SCAN single point with force-theorem magnetic anisotropy, continued from the converged state, 2 runs (4 atoms, 9×9×9 k-mesh, spin-polarised): 4.5 min (18×18×18 k-mesh for the non-self-consistent bands) and 11 min (27×27×27 k-mesh for the non-self-consistent bands) on 4 vCPUs (Intel Xeon).", "Together these used 63 vCPU-minutes."]}}